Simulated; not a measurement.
{"formula": "SiC", "space_group": "P3m1", "property": "lattice thermal conductivity", "of": {"temperature_K": 600}, "method": {"name": "the phonons' Boltzmann equation with three-phonon, four-phonon and isotope scattering, and wave-like tunnelling between branches, on forces from r²SCAN", "program": "The DFT code, phono3py 4.13 and FourPhonon 1.3, with our own scripts for the force constants", "known_error": "In our test of r²SCAN near 300 K on 44 crystals that are bonded in three dimensions, it lay typically 13% above single crystals' measured values and 50% above polycrystals', and one in ten was off by a factor of 2."}, "notes": ["The conductivity is a mean over directions, for the perfect lattice as it is at 0 K, whether or not that survives to this temperature.", "The force constants were fitted to the forces in 48 randomly displaced supercells, with Born charges found by perturbation theory with r²SCAN.", "The strongest bonds set the cubic forces' share, which says little of a loosely held atom.", "The carriers' medians are weighted by the heat that each mode carries, and that of the free path needn't be the product of the other two. These medians follow whichever modes still carry the heat, so more scattering can raise them.", "Branches are counted from the lowest at each wavevector.", "The phonons' mesh has 147 wavevectors, and a listed mode's share of the heat is that of all its equivalent wavevectors together. The modes nearest Γ also stand for the longer waves that the mesh misses, so their shares, and those of the lowest frequencies, depend on the mesh.", "Tunnelling between branches is in the conductivity, and is left out of the shares of the heat and of the medians.", "Wavevectors q are in the reciprocal axes of the conventional cell.", "The remaining notes are on the crystal's structure and ground state.", "The gap in r²SCAN is typically 20 to 30% too narrow, by our tests."], "caution": "Some of these results are doubtful; see the notes after them.", "structure": {"cell": {"a": 3.079, "c": 52.865}, "sites": [["Si", "1a", 0, 0, 0], ["Si", "1a", 0, 0, 0.0953], ["Si", "1a", 0, 0, 0.238], ["Si", "1a", 0, 0, 0.4285], ["Si", "1a", 0, 0, 0.5238], ["Si", "1a", 0, 0, 0.7142], ["Si", "1a", 0, 0, 0.8095], ["Si", "1b", "1/3", "2/3", 0.0477], ["Si", "1b", "1/3", "2/3", 0.1905], ["Si", "1b", "1/3", "2/3", 0.3333], ["Si", "1b", "1/3", "2/3", 0.4761], ["Si", "1b", "1/3", "2/3", 0.619], ["Si", "1b", "1/3", "2/3", 0.7619], ["Si", "1b", "1/3", "2/3", 0.9048], ["Si", "1c", "2/3", "1/3", 0.1429], ["Si", "1c", "2/3", "1/3", 0.2856], ["Si", "1c", "2/3", "1/3", 0.3809], ["Si", "1c", "2/3", "1/3", 0.5714], ["Si", "1c", "2/3", "1/3", 0.6667], ["Si", "1c", "2/3", "1/3", 0.8571], ["Si", "1c", "2/3", "1/3", 0.9524], ["C", "1a", 0, 0, 0.0357], ["C", "1a", 0, 0, 0.131], ["C", "1a", 0, 0, 0.2738], ["C", "1a", 0, 0, 0.4642], ["C", "1a", 0, 0, 0.5595], ["C", "1a", 0, 0, 0.7499], ["C", "1a", 0, 0, 0.8453], ["C", "1b", "1/3", "2/3", 0.0835], ["C", "1b", "1/3", "2/3", 0.2262], ["C", "1b", "1/3", "2/3", 0.3691], ["C", "1b", "1/3", "2/3", 0.512], ["C", "1b", "1/3", "2/3", 0.6548], ["C", "1b", "1/3", "2/3", 0.7977], ["C", "1b", "1/3", "2/3", 0.9406], ["C", "1c", "2/3", "1/3", 0.1786], ["C", "1c", "2/3", "1/3", 0.3213], ["C", "1c", "2/3", "1/3", 0.4166], ["C", "1c", "2/3", "1/3", 0.6071], ["C", "1c", "2/3", "1/3", 0.7024], ["C", "1c", "2/3", "1/3", 0.8928], ["C", "1c", "2/3", "1/3", 0.9881]], "relaxed_in": "r²SCAN", "starting_structure": "a calculated one from the Materials Project"}, "values": {"conductivity_W_per_m_K": 150, "conductivity_by_axis_W_per_m_K": null, "isotopically_pure_conductivity_W_per_m_K": 150, "conductivity_in_100_nm_grains_W_per_m_K": 61, "frequency_below_which_heat_is_carried_in_100_nm_grains_cm-1": {"50%": 287, "90%": 470}, "percent_of_heat_by_the_lowest_three_branches_in_100_nm_grains": 11, "lattice_thermal_diffusivity_mm2_per_s": 44, "isochoric_heat_capacity_MJ_per_m3_K": 3.33, "heat_carriers": {"median_free_path_nm": 140, "median_speed_km_per_s": 6.7, "median_lifetime_ps": 18, "percent_of_heat_capacity_that_carries_half_the_heat": 1.5}, "frequency_below_which_heat_is_carried_cm-1": {"50%": 203, "90%": 381}, "percent_of_heat_by_frequency_cm-1": {"0 to 50": 8, "50 to 100": 6, "100 to 150": 28, "150 to 200": 8, "200 to 250": 14, "250 to 300": 13, "300 to 350": 11, "350 to 400": 4, "400 to 450": 3, "450 to 500": 2, "over 500": 4}, "percent_of_heat_by_branch": {"1": 10, "2": 8, "3": 7, "4": 6, "5": 6, "6": 6, "7 to 126": 58}, "modes_that_carry_the_most_heat": [{"branch": 2, "at": "q = (1/7, 0, 0)", "equivalent_wavevectors": 6, "frequency_cm-1": 132, "speed_km_per_s": 6.4, "lifetime_ps": 66, "percent_of_heat": 3.0}, {"branch": 5, "at": "q = (0, 0, 1/3)", "equivalent_wavevectors": 2, "frequency_cm-1": 31, "speed_km_per_s": 7.2, "lifetime_ps": 540, "percent_of_heat": 2.9}, {"branch": 4, "at": "q = (0, 0, 1/3)", "equivalent_wavevectors": 2, "frequency_cm-1": 31, "speed_km_per_s": 7.2, "lifetime_ps": 540, "percent_of_heat": 2.9}, {"branch": 2, "at": "q = (1/7, 0, 1/3)", "equivalent_wavevectors": 6, "frequency_cm-1": 132, "speed_km_per_s": 6.4, "lifetime_ps": 66, "percent_of_heat": 2.9}, {"branch": 3, "at": "q = (0, 1/7, 1/3)", "equivalent_wavevectors": 6, "frequency_cm-1": 134, "speed_km_per_s": 6.4, "lifetime_ps": 64, "percent_of_heat": 2.8}, {"branch": 6, "at": "q = (0, 0, 1/3)", "equivalent_wavevectors": 2, "frequency_cm-1": 56, "speed_km_per_s": 13, "lifetime_ps": 160, "percent_of_heat": 2.8}, {"branch": 1, "at": "q = (1/7, 0, 0)", "equivalent_wavevectors": 6, "frequency_cm-1": 127, "speed_km_per_s": 6.7, "lifetime_ps": 55, "percent_of_heat": 2.7}, {"branch": 1, "at": "q = (0, 1/7, 1/3)", "equivalent_wavevectors": 6, "frequency_cm-1": 129, "speed_km_per_s": 6.8, "lifetime_ps": 54, "percent_of_heat": 2.7}], "heat_capacity_weighted_anharmonic_linewidth_percent_of_frequency": 0.38, "cubic_forces_at_classical_thermal_displacements_percent_of_harmonic": 15, "four_phonon_percent_of_heat_carrying_phonons_scattering": 3, "tunnelling_percent_of_conductivity": 2}, "ground_state": {"method": "r²SCAN", "program": "dft", "energy_above_hull_meV_per_atom": 0, "magnetic_order": "none"}, "notes_on_the_results": {"notes": ["The values by direction aren't settled, since the mesh of phonons is too coarse for them.", "The conductivity would be 4% higher without four-phonon scattering, and 3% lower in the relaxation-time approximation.", "Our own correction for the longest sound waves, which phono3py's mesh samples poorly, has taken 3% off the conductivity.", "The grains' walls are taken to scatter every phonon. The conductivity in grains includes 3.4 W/(m K) of tunnelling, which was calculated again with the walls' scattering added to the modes' widths.", "By the fitted force constants, the lowest optical mode at Γ is 46 cm⁻¹, moving the atoms mostly perpendicular to c, with 70% of its kinetic energy on Si and 30% on C; and the lowest mode of the waves that double the cell, at A, is 23 cm⁻¹, moving the atoms mostly perpendicular to c, with 70% of its kinetic energy on Si and 30% on C. Under 40 cm⁻¹ the fit can be off by tens of cm⁻¹, and can hide a weak instability. A mode can be low because its atoms are heavy, so these shares needn't show which atom is held most loosely.", "A separate calculation of its harmonic spectrum, by frozen waves, found no imaginary mode at its own wavevectors."]}, "run_times": {"this_property": ["Drawing of randomly displaced supercells: 7 s on 4 vCPUs (AMD EPYC).", "r²SCAN single point, 52 runs: from 9 s (126 atoms, 9 k-points) to 2.0 min (210 atoms, 12 k-points) on 16 vCPUs, summing to 35 min.", "r²SCAN DFPT permittivity and Born charges with their ground state (42 atoms, 64 k-points, further k-points of its own for the field's response): 45 s on 16 vCPUs (AMD EPYC).", "phono3py and FourPhonon, phonon Boltzmann transport with three-phonon scattering and randomly sampled four-phonon processes, after a fit of force constants to given forces (42 atoms, 147 three-phonon q-points): 31 min on 16 vCPUs (AMD EPYC).", "Together these used 18 vCPU-hours."]}}